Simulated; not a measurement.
{"formula": "BaMnO3", "space_group": "P6_3/mmc", "property": "dielectric response", "method": {"name": "r²SCAN+U (U = 1.7 eV on Mn) finite displacements for the vibrations and the Born charges, by forces and Berry phases, and HSE06 perturbation theory for the electronic permittivity, at 0 K, in its magnetic order", "program": "dft", "known_error": "In our tests of this method on magnetic insulators in which HSE06 gave a value, most of them with a U, the electronic permittivity was typically 5% from the measured one (12 crystals, whose mean errors reached 10%), and the static one typically 7% (15, many measured at room temperature, whose mean errors reached 21%)."}, "notes": ["Perturbation theory here doesn't take r²SCAN with spin, so the electronic permittivity is HSE06's, on the same structure.", "The indices and the reflectance, at normal incidence, hold well below the gap and above the vibrations, and the polarisability is by Clausius and Mossotti's relation. A single permittivity is a mean over directions, and the single index and the reflectance follow from the mean electronic permittivity. The principal indices are listed lowest first, and the birefringence is their spread.", "Tensors have x along a and y in the plane of a and b, and a Born tensor is that of the atom at its site's listed position, with a row for each direction of the field. An element's sites are numbered in the structure's order.", "The listed frequencies are harmonic, at Γ and transverse, with each degenerate set given once. Stability away from Γ wasn't calculated.", "The remaining notes are on the crystal's structure and ground state.", "In our tests on oxides, the gap in r²SCAN with a U missed measured ones by 0.5 eV on average, and was about as often too wide as too narrow.", "r²SCAN+U can choose the wrong magnetic order, or give one to a crystal that really has none."], "values": {"static_permittivity": 23.0, "electronic_permittivity": 5.04, "ionic_permittivity": 18.0, "refractive_index": 2.25, "principal_refractive_indices": [2.113, 2.113, 2.49], "birefringence": 0.377, "reflectance_below_the_gap": 0.147, "electronic_polarisability_Å3_per_formula_unit": 9.01, "static_permittivity_tensor": [[15.4, 0, 0], [0, 15.4, 0], [0, 0, 38.3]], "electronic_permittivity_tensor": [[4.46, 0, 0], [0, 4.46, 0], [0, 0, 6.2]], "born_charges_e": [{"site": "Ba1", "mean": 3.04, "tensor": [[3.29, 0, 0], [0, 3.29, 0], [0, 0, 2.53]]}, {"site": "Ba2", "mean": 3.11, "tensor": [[3.28, 0, 0], [0, 3.28, 0], [0, 0, 2.77]]}, {"site": "Ba3", "mean": 2.87, "tensor": [[2.95, 0, 0], [0, 2.95, 0], [0, 0, 2.7]]}, {"site": "Mn1", "mean": 4.67, "tensor": [[4.19, 0, 0], [0, 4.19, 0], [0, 0, 5.63]]}, {"site": "Mn2", "mean": 3.42, "tensor": [[1.83, 0, 0], [0, 1.83, 0], [0, 0, 6.6]]}, {"site": "O1", "mean": -2.81, "tensor": [[-1.47, 0, 0], [0, -4.18, -1.6], [0, -2.07, -2.78]]}, {"site": "O2", "mean": -2.21, "tensor": [[-1.28, 0, 0], [0, -2.19, 0], [0, 0, -3.17]]}, {"site": "O3", "mean": -2.16, "tensor": [[-1.3, 0, 0], [0, -2.31, 0.12], [0, -0.17, -2.89]]}], "infrared_active_frequencies_cm-1": [53, 74, 85, 109, 120, 147, 151, 245, 321, 332, 353, 355, 412, 424, 434, 514, 546, 584, 588, 637, 708], "permittivity_that_each_adds": [4.73, 0.24, 0.36, 1.36, 0.06, 0.3, 4.07, 0.34, 0.02, 0.6, 0.14, 3.13, 1.04, 0.28, 0.0, 0.69, 0.02, 0.02, 0.54, 0.03, 0.02], "other_optical_frequencies_cm-1": [32, 53, 58, 74, 97, 98, 98, 101, 113, 115, 146, 157, 159, 167, 181, 185, 189, 196, 199, 225, 249, 262, 269, 272, 288, 290, 294, 301, 333, 374, 384, 395, 411, 415, 419, 425, 427, 434, 434, 434, 437, 451, 514, 545, 558, 562, 576, 586, 589, 592, 618, 652, 654, 667, 671, 674, 725], "highest_polar_longitudinal_frequency_cm-1": 729}, "measured": ["Measured on BaMnO3 (P63mc): highest zone-centre phonon 663 cm⁻¹ (polycrystal, 300 K, infrared reflectivity)."], "structure": {"cell": {"a": 5.682, "c": 18.809}, "sites": [["Ba", "2a", 0, 0, 0], ["Ba", "2b", 0, 0, 0.25], ["Ba", "4f", "1/3", "2/3", 0.1278], ["Mn", "4f", "1/3", "2/3", 0.5531], ["Mn", "4f", "1/3", "2/3", 0.6849], ["O", "6g", 0.5, 0, 0], ["O", "6h", 0.5178, 0.0356, 0.25], ["O", "12k", 0.1866, 0.3732, 0.6205]], "relaxed_in": "r²SCAN+U (U = 1.7 eV on Mn)", "starting_structure": "a measured one from the Crystallography Open Database"}, "ground_state": {"method": "r²SCAN+U", "program": "dft", "energy_above_hull_meV_per_atom": 0, "magnetic_order": "antiferromagnetic"}, "notes_on_the_results": {"notes": ["Of the 18.0 that the ions add to the mean permittivity, 4.73 comes from the vibration at 53 cm⁻¹ (kinetic energy 81% Ba), 4.07 from that at 151 cm⁻¹ (41% Ba, 30% O and 29% Mn) and 3.13 from that at 355 cm⁻¹ (52% O and 48% Mn). The polar vibrations' mean frequency, weighted by what each adds and taken over inverse squares, is 92 cm⁻¹.", "The lowest optical vibration's kinetic energy is 51% Ba, 26% O and 23% Mn, and the highest one's 92% O.", "The structure's symmetry forbids piezoelectricity.", "For comparison, the crystal was relaxed again and calculated wholly in PBEsol, with a U of 3.9 eV on Mn. Its volume there is 1.8% smaller. Its gap on the k-mesh is then 1.91 eV. That gives a mean electronic permittivity of 5.93 and a static one of 28.6, with the lowest vibration at 24 cm⁻¹. That relaxation, and any run in PBEsol with phonons or Berry phases, count in this record's times, but not in its values."]}, "run_times": {"this_property": ["r²SCAN+U finite-difference Γ-point phonons with their ground state (40 atoms, 50 k-points, spin-polarised): 13 min on 16 vCPUs (AMD EPYC).", "r²SCAN+U single point with Berry-phase polarisation, 19 runs (40 atoms, 50 k-points, spin-polarised): 19 to 61 s each on 16 vCPUs (AMD EPYC), summing to 12 min.", "HSE06 single point (40 atoms, 9 k-points, spin-polarised): 58 s on 16 vCPUs (AMD EPYC).", "HSE06 DFPT permittivity and Born charges with their ground state (40 atoms, 9 k-points, spin-polarised): 15 min on 32 vCPUs (AMD EPYC).", "PBEsol+U single point (40 atoms, 32 k-points, spin-polarised): 33 s on 4 vCPUs (AMD EPYC).", "PBEsol+U single point (40 atoms, 98 k-points, spin-polarised): 28 s on 16 vCPUs (AMD EPYC).", "PBEsol+U relaxation (40 atoms, 32 k-points, spin-polarised, 6 steps): 21 s on 16 vCPUs (AMD EPYC).", "PBEsol+U single point with band energies, 2 runs (40 atoms, 98 k-points, spin-polarised): 35 s (bands at 12 k-points) and 45 s (bands at 39 k-points) on 16 vCPUs (AMD EPYC).", "PBEsol+U DFPT Γ-point phonons, permittivity and Born charges with their ground state (40 atoms, 50 k-points, further k-points of its own for the field's response, spin-polarised): 8.9 min on 16 vCPUs (AMD EPYC).", "PBEsol+U DFPT Γ-point phonons with their ground state (40 atoms, 192 k-points, spin-polarised): 24 min on 16 vCPUs (AMD EPYC).", "Together these used 24 vCPU-hours."]}}